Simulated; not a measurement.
{"formula": "Ba2ScTaSe6", "space_group": "Fm-3m", "property": "spin–orbit splittings at the band edges", "method": {"name": "r²SCAN with spin–orbit coupling", "program": "dft", "known_error": "In our tests on 11 semiconductors with no atom heavier than tellurium, r²SCAN's split-off energies were typically 5% under the measured ones (in Carrier and Wei, arXiv:cond-mat/0403409), while its gaps are usually too narrow, and its spin splittings have had only one test against measurement (Sakano et al., arXiv:1205.3005)."}, "notes": ["The bands, and so the gap, were made self-consistent with spin–orbit coupling, with no atom moved.", "The remaining notes are on the crystal's structure and ground state.", "With spin–orbit coupling a gap in r²SCAN+rVV10 is usually too narrow, so it needn't be nearer the real one than the gap without."], "caution": "The crystal's structure or ground state is in some doubt; see the notes after the results.", "structure": {"cell": {"a": 10.294}, "sites": [["Ba", "8c", 0.25, 0.25, 0.25], ["Sc", "4a", 0, 0, 0], ["Ta", "4b", 0.5, 0.5, 0.5], ["Se", "24e", 0.2539, 0, 0]], "relaxed_in": "r²SCAN+rVV10", "starting_structure": "a calculated one from the Open Quantum Materials Database"}, "values": {"r²SCAN_gap_without_the_coupling_eV": 0.15, "r²SCAN_gap_with_the_coupling_eV": 0.0}, "ground_state": {"method": "r²SCAN+rVV10", "program": "dft", "energy_above_hull_meV_per_atom": 86, "magnetic_order": "none"}, "notes_on_the_results": {"notes": ["With the coupling any gap is under 0.05 eV in this functional, so there are no band edges to tell of.", "HSE06 with the coupling keeps a gap, of 0.32 eV.", "The remaining notes are on the crystal's structure and ground state.", "In r²SCAN+rVV10, a gap as narrow as this crystal's is often half the real one, or less."]}, "run_times": {"this_property": ["r²SCAN single point, 2 runs (10 atoms): 10 s (4×4×4 k-mesh) and 10 s (5×5×5 k-mesh) on 4 vCPUs (AMD EPYC).", "r²SCAN single point with band energies, 3 runs (10 atoms, 5×5×5 k-mesh): from 10 s (bands at 2 k-points) to 18 s (bands at 32 k-points) on 4 vCPUs (AMD EPYC), summing to 38 s.", "r²SCAN+SOC single point with band energies (10 atoms, 4×4×4 k-mesh, with a search for the band edges over many further k-points): 10 s on 16 vCPUs (AMD EPYC).", "Together these used 6.5 vCPU-minutes."]}}